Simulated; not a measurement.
{"formula": "Ti3Pt4As4", "space_group": "I-42m", "property": "orbital make-up of the electronic states", "method": {"name": "r²SCAN, with Löwdin's projections of the states", "program": "our DFT code", "known_error": "In our tests on 61 crystals, our DFT code and VASP agreed within 0.05 eV on a centre and 1 point on a share nine times in ten, but another choice of orbitals often changes a share by 10 to 60% of itself, and typically moves a centre by 0.1 eV, or by 0.3 for an early metal's d and 0.7 for a metal's p."}, "notes": ["Our DFT code projects the states on free atoms' orbitals, made orthogonal by Löwdin's method, and our own script averages over energy, so counts and shares are approximate.", "A shell's centre is the mean energy of the middle 80% of its filled states, over all its element's atoms, and its marks are the means around their 10% and 90% points. Its count includes its share of the bonds, so a formally empty shell has one too.", "Energies are from the valence-band top, and states are counted down to −12 eV, or −17 for Ti 3d, As 4s and As 4p. A shell may have gaps between its marks, so its centre is a mean and needn't be a level. Weight in a distant band can pull a mark far out, and the centre too.", "The shares of the highest filled and the lowest empty state are means over any states that are degenerate with them. Those within 0.3 eV can differ, since a flatter band nearby can outweigh that state.", "The rest of the states lies in shells that aren't named, such as most elements' outer s, or in no orbital, as between the atoms. Most metals' empty p shells aren't projected on, so their neighbours' counts and shares take in part of that weight.", "These states are calculated without spin–orbit coupling, which would split Pt 5d.", "The remaining notes are on the crystal's structure and ground state.", "With spin–orbit coupling a gap in r²SCAN is usually too narrow, so it needn't be nearer the real one than the gap without."], "values": {"filled_shells": {"Ti 3d": {"electrons_per_atom": 2.8, "centre_eV": -2.27, "lower_mark_eV": -5.7, "upper_mark_eV": -0.4}, "Pt 5d": {"electrons_per_atom": 8.8, "centre_eV": -4.11, "lower_mark_eV": -5.7, "upper_mark_eV": -2.1}, "As 4s": {"electrons_per_atom": 1.7, "centre_eV": -11.43, "lower_mark_eV": -12.4, "upper_mark_eV": -5.5}, "As 4p": {"electrons_per_atom": 3.8, "centre_eV": -3.63, "lower_mark_eV": -6.3, "upper_mark_eV": -0.7}}, "shares_within_0.3_eV_of_the_valence_band_top_percent": {"Ti 3d": 56, "As 4p": 24, "Pt 5d": 13, "the rest": 6}, "shares_within_0.3_eV_of_the_conduction_band_bottom_percent": {"Ti 3d": 81, "As 4s": 5, "Pt 5d": 5, "As 4p": 4, "the rest": 6}, "shares_of_the_highest_filled_state_percent": {"Ti 3d": 75, "As 4p": 11, "Pt 5d": 9, "the rest": 5}, "shares_of_the_lowest_empty_state_percent": {"Ti 3d": 95, "Pt 5d": 2, "the rest": 2}}, "structure": {"cell": {"a": 5.975, "c": 11.645}, "sites": [["Ti", "2a", 0, 0, 0], ["Ti", "4d", 0, 0.5, 0.25], ["Pt", "8i", 0.2378, 0.2378, 0.1302], ["As", "4c", 0, 0.5, 0], ["As", "4e", 0, 0, 0.2624]], "relaxed_in": "r²SCAN", "starting_structure": "a calculated one from the Open Quantum Materials Database"}, "ground_state": {"method": "r²SCAN", "program": "our DFT code", "energy_above_hull_meV_per_atom": 46, "magnetic_order": "none"}, "notes_on_the_results": {"notes": ["The remaining notes are on the crystal's structure and ground state.", "At its size, the gap in r²SCAN is typically 20 to 40% too narrow, by our tests, and can be under half the real one."]}, "run_times": {"this_property": ["Our DFT code, r²SCAN single point with density of states (11 atoms, 6×6×6 k-mesh, 11×11×11 k-mesh for the density of states): 32 s on 16 vCPUs (AMD EPYC)."]}}